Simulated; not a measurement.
{"formula": "Ag2O3", "space_group": "Fdd2", "property": "self-trapping of a carrier as a small polaron", "of": {"carrier": "electron"}, "method": {"name": "r²SCAN supercell at one k-point, searched from several distortions in PBEsol, with the carrier's self-interaction avoided by taking its energy from an orbital of the distorted, neutral cell and its forces from a run with a twentieth of it", "program": "VASP 6.6.1, with our DFT code for the permittivities", "known_error": "In 34 cases in oxides and halides, of which only three were free holes, it agreed with measurement on whether a carrier traps itself."}, "notes": ["A starting distortion around a single atom was calculated for Ag, and for no other element.", "The remaining notes are on the crystal's structure and ground state.", "In our tests on oxides and fluorides of Cu or Ag that is beyond divalent, the gap in r²SCAN was typically 45 to 65% narrower than HSE06's, which may itself be too wide."], "values": {"trapping_energy_eV": 0.0}, "structure": {"cell": {"a": 10.495, "b": 12.902, "c": 3.695}, "sites": [["Ag", "16b", 0.1175, 0.2035, 0], ["O", "8a", 0, 0, 0.0864], ["O", "16b", 0.0173, 0.3323, 0.1199]], "relaxed_in": "r²SCAN", "starting_structure": "a measured one from the Crystallography Open Database"}, "ground_state": {"method": "r²SCAN", "program": "our DFT code", "energy_above_hull_meV_per_atom": 86, "magnetic_order": "none"}, "notes_on_the_results": {"notes": ["The supercell has 80 atoms, and its images lie 10.5 Å apart. In that cell, at one mean-value k-point, away from Γ, VASP relaxed two starting distortions with PBEsol, in which none bound the electron, and then the likeliest of them with r²SCAN. In r²SCAN, at that k-point, the undistorted cell's lowest empty orbital is 55% on Ag and 45% on O, counting only what lies within spheres about the atoms, which would miss much of it if it is s-like.", "No self-trapped electron was found. From the likeliest starting structure it spread too far to count as localised in both functionals, even when the forces that it exerts on the atoms were artificially increased. So the trapping energy is given as 0. A large polaron, wider than the cell, isn't ruled out."]}, "run_times": {"this_property": ["Our DFT code, r²SCAN single point (10 atoms, 81 k-points): 11 s on 4 vCPUs (AMD EPYC).", "Our DFT code, r²SCAN DFPT Γ-point phonons, permittivity and Born charges with their ground state (10 atoms, 192 k-points, further k-points of its own for the field's response): 2.8 min on 4 vCPUs (Intel Xeon Platinum 8488C)."]}}